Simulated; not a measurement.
{"series": "Cr on In's site in different crystals", "what_changes": "the host, in order of its band gap", "about": "These values are gathered from the members' own records, and the series may have further members that aren't given here. A pair of members is compared in the methods that have both. The methods disagree on it if two put it in opposite orders, each by more than any stated margin, and it's otherwise too close to tell if one is within that margin. Signs are counted likewise. A percentage is null where the mean size is within the margin. Agreement between methods doesn't show that they're right.", "quantities": [{"quantity": "the acceptor level, at which it turns negative, in eV above the valence-band top", "methods_and_checks": ["Each member is one guest atom in a supercell at one k-point, corrected for the cell's size, and usually by a larger cell in r²SCAN, which in narrow gaps has four. With VASP its structures were searched for in PBEsol and relaxed in r²SCAN, with rVV10 where that is named. The hybrids HSE06 and DD-RSH-CAM, in our DFT code, start mainly from those and from each other's, and r²SCAN's levels are set against HSE06's band edges, so the three aren't independent. Spin–orbit coupling is left out. Where an element has several sites, members may be on different ones. A value that isn't settled is left out, and the members' own records have further doubts. On 104 measured levels r²SCAN was 14% of the gap off on average, which passed our mark. It missed on 3d metals on a site and in Ge. On 105 measured levels HSE06 was 13% of the gap off on average, which passed our mark. It missed on 3d metals on a site, on interstitials and in Ge. On 98 measured levels DD-RSH-CAM was 16% of the gap off on average, which passed our mark. It missed on 3d metals on a site, on interstitials, in Ge, on single acceptors, on interstitial hydrogen and on 3d metals. The tests of the method as it's run here weren't blind: the calculation, and our rules for which values count, were refined after results on those cases had been seen, though nothing was fitted to them. In earlier blind tests against measurement, all three passed our mark on hydrogen and missed it on single donors, and r²SCAN passed it on 3d metals and missed it on single acceptors. A level in the gap is never negative, so the tally of signs says nothing here."], "members": [{"member": "InN (P6_3mc)", "note": "None is counted, though there may be one, in each method."}, {"member": "InSb (F-43m)", "note": "A spread carrier makes it less sure in DD-RSH-CAM. None is counted, though there may be one, in r²SCAN+rVV10.", "HSE06": 0.23, "DD-RSH-CAM": 0.17}, {"member": "InAs (F-43m)", "note": "None was found in r²SCAN+rVV10 and HSE06.", "DD-RSH-CAM": 0.31}, {"member": "In3AlAs4 (P-43m)", "r²SCAN+rVV10": 0.78, "HSE06": 0.54, "DD-RSH-CAM": 0.27}, {"member": "InP (F-43m)", "r²SCAN+rVV10": 1.03, "HSE06": 0.79, "DD-RSH-CAM": 0.58}, {"member": "InAl3As4 (P-43m)", "r²SCAN": 1.21, "HSE06": 0.94, "DD-RSH-CAM": 0.7}, {"member": "InAlP2 (P-4m2)", "r²SCAN": 1.26, "HSE06": 1.01, "DD-RSH-CAM": 0.79}, {"member": "InAl3P4 (P-43m)", "r²SCAN": 1.52, "HSE06": 1.24, "DD-RSH-CAM": 1.05}, {"member": "InAl7N8 (Cm)", "r²SCAN": 3.86, "HSE06": 3.55, "DD-RSH-CAM": 3.94}], "agreement": {"margin": 0.05, "all methods": {"on_each_member's_sign": {"agree": 7, "disagree": 0}, "on_each_pair's_order": {"agree": 20, "disagree": 0, "too_close_to_tell": 1}}, "HSE06 against DD-RSH-CAM": {"on_each_member's_sign": {"agree": 7, "disagree": 0}, "on_each_pair's_order": {"agree": 21, "disagree": 0}, "mean_difference": 0.114, "mean_absolute_difference_as_percent_of_the_mean_size": 21.1, "mean_absolute_difference_in_changes_between_members_as_percent_of_their_mean_size": 18.1}, "r²SCAN against DD-RSH-CAM": {"on_each_member's_sign": {"agree": 4, "disagree": 0}, "on_each_pair's_order": {"agree": 5, "disagree": 0, "too_close_to_tell": 1}, "mean_difference": 0.342, "mean_absolute_difference_as_percent_of_the_mean_size": 23.6, "mean_absolute_difference_in_changes_between_members_as_percent_of_their_mean_size": 17.7}, "r²SCAN+rVV10 against DD-RSH-CAM": {"on_each_member's_sign": {"agree": 2, "disagree": 0}, "on_each_pair's_order": {"agree": 1, "disagree": 0}, "mean_difference": 0.48, "mean_absolute_difference_as_percent_of_the_mean_size": 112.9, "mean_absolute_difference_in_changes_between_members_as_percent_of_their_mean_size": 19.4}}}, {"quantity": "formation energy from the elements at 0 K, with the Fermi level in mid-gap, in eV", "methods_and_checks": ["The guest comes from its element at 0 K, and any atom that it replaces returns to its own, so no compound limits their chemical potentials. The Fermi level is in the middle of HSE06's gap, and each method has its own lowest charge there. The elements have r²SCAN's structures and magnetic orders in each method, but for weak moments and moves worth under 0.05 eV, and any change that r²SCAN found in a larger supercell is added in each. Unless it's noted otherwise, the r²SCAN and rev-vdW-DF2 values are VASP's, shifted by our DFT code's difference from it on single points in r²SCAN. The HSE06 value comes from the same code and supercells as its levels, with no dispersion forces. The rev-vdW-DF2 value comes from single points in VASP on r²SCAN's structures and spins, at each charge within 0.5 eV of the lowest in r²SCAN. HSE06's and rev-vdW-DF2's formation energies haven't been checked against measurements."], "members": [{"member": "InN (P6_3mc)", "r²SCAN": -1.84, "rev-vdW-DF2": -2.4}, {"member": "InSb (F-43m)", "note": "HSE06's value rests on elemental Cr, and a hybrid is poorly suited to a magnetic metal.", "r²SCAN+rVV10": 1.53, "HSE06": 1.37, "rev-vdW-DF2": 1.59}, {"member": "InAs (F-43m)", "note": "The charge in mid-gap is +1 in r²SCAN+rVV10, 0 in HSE06, +1 in rev-vdW-DF2. HSE06's value rests on elemental Cr, and a hybrid is poorly suited to a magnetic metal.", "r²SCAN+rVV10": 1.36, "HSE06": 1.25, "rev-vdW-DF2": 1.13}, {"member": "In3AlAs4 (P-43m)", "note": "The charge in mid-gap is 0 in r²SCAN+rVV10, 0 in HSE06, +1 in rev-vdW-DF2. HSE06's value rests on elemental Cr, and a hybrid is poorly suited to a magnetic metal.", "r²SCAN+rVV10": 1.3, "HSE06": 1.1, "rev-vdW-DF2": 1.29}, {"member": "InP (F-43m)", "note": "HSE06's value rests on elemental Cr, and a hybrid is poorly suited to a magnetic metal.", "r²SCAN+rVV10": 1.23, "HSE06": 1.12, "rev-vdW-DF2": 1.17}, {"member": "InAl3As4 (P-43m)", "note": "The charge in mid-gap is 0 in r²SCAN, −1 in HSE06, 0 in rev-vdW-DF2. HSE06's value rests on elemental Cr, and a hybrid is poorly suited to a magnetic metal.", "r²SCAN": 1.38, "HSE06": 1.1, "rev-vdW-DF2": 1.49}, {"member": "InAlP2 (P-4m2)", "note": "The charge in mid-gap is 0 in r²SCAN, −1 in HSE06, 0 in rev-vdW-DF2. HSE06's value rests on elemental Cr, and a hybrid is poorly suited to a magnetic metal.", "r²SCAN": 1.1, "HSE06": 0.84, "rev-vdW-DF2": 1.12}, {"member": "InAl3P4 (P-43m)", "note": "HSE06's value rests on elemental Cr, and a hybrid is poorly suited to a magnetic metal.", "r²SCAN": 1.2, "HSE06": 1.09, "rev-vdW-DF2": 1.29}, {"member": "InAl7N8 (Cm)", "note": "HSE06's value rests on elemental Cr, and a hybrid is poorly suited to a magnetic metal.", "r²SCAN": -1.1, "HSE06": -0.93, "rev-vdW-DF2": -1.06}], "agreement": {"margin": 0.1, "all methods": {"on_each_member's_sign": {"agree": 9, "disagree": 0}, "on_each_pair's_order": {"agree": 18, "disagree": 3, "too_close_to_tell": 11}}, "HSE06 against rev-vdW-DF2": {"on_each_member's_sign": {"agree": 8, "disagree": 0}, "on_each_pair's_order": {"agree": 15, "disagree": 3, "too_close_to_tell": 10}, "mean_difference": -0.135, "mean_absolute_difference_as_percent_of_the_mean_size": 15.6, "mean_absolute_difference_in_changes_between_members_as_percent_of_their_mean_size": 29.3}, "r²SCAN against rev-vdW-DF2": {"on_each_member's_sign": {"agree": 5, "disagree": 0}, "on_each_pair's_order": {"agree": 9, "disagree": 0, "too_close_to_tell": 1}, "mean_difference": 0.06, "mean_absolute_difference_as_percent_of_the_mean_size": 11.1, "mean_absolute_difference_in_changes_between_members_as_percent_of_their_mean_size": 13.9}, "r²SCAN+rVV10 against rev-vdW-DF2": {"on_each_member's_sign": {"agree": 4, "disagree": 0}, "on_each_pair's_order": {"agree": 3, "disagree": 0, "too_close_to_tell": 3}, "mean_difference": 0.06, "mean_absolute_difference_as_percent_of_the_mean_size": 6.9, "mean_absolute_difference_in_changes_between_members_as_percent_of_their_mean_size": 61.3}}}, {"quantity": "the donor level, at which it stops being positive, in eV below the conduction-band bottom", "methods_and_checks": ["Each member is one guest atom in a supercell at one k-point, corrected for the cell's size, and usually by a larger cell in r²SCAN, which in narrow gaps has four. With VASP its structures were searched for in PBEsol and relaxed in r²SCAN, with rVV10 where that is named. The hybrids HSE06 and DD-RSH-CAM, in our DFT code, start mainly from those and from each other's, and r²SCAN's levels are set against HSE06's band edges, so the three aren't independent. Spin–orbit coupling is left out. Where an element has several sites, members may be on different ones. A value that isn't settled is left out, and the members' own records have further doubts. On 104 measured levels r²SCAN was 14% of the gap off on average, which passed our mark. It missed on 3d metals on a site and in Ge. On 105 measured levels HSE06 was 13% of the gap off on average, which passed our mark. It missed on 3d metals on a site, on interstitials and in Ge. On 98 measured levels DD-RSH-CAM was 16% of the gap off on average, which passed our mark. It missed on 3d metals on a site, on interstitials, in Ge, on single acceptors, on interstitial hydrogen and on 3d metals. The tests of the method as it's run here weren't blind: the calculation, and our rules for which values count, were refined after results on those cases had been seen, though nothing was fitted to them. In earlier blind tests against measurement, all three passed our mark on hydrogen and missed it on single donors, and r²SCAN passed it on 3d metals and missed it on single acceptors. A level in the gap is never negative, so the tally of signs says nothing here."], "members": [{"member": "InSb (F-43m)", "note": "None was found in HSE06 and DD-RSH-CAM. None is counted, though there may be one, in r²SCAN+rVV10."}, {"member": "InAs (F-43m)", "note": "None was found in DD-RSH-CAM.", "r²SCAN+rVV10": 0.19, "HSE06": 0.4}, {"member": "In3AlAs4 (P-43m)", "note": "None was found in DD-RSH-CAM.", "r²SCAN+rVV10": 0.75, "HSE06": 1.0}, {"member": "InP (F-43m)", "note": "It isn't settled in DD-RSH-CAM.", "r²SCAN+rVV10": 0.92, "HSE06": 1.19}, {"member": "InAl3As4 (P-43m)", "r²SCAN": 1.68, "HSE06": 1.94, "DD-RSH-CAM": 2.2}, {"member": "InAlP2 (P-4m2)", "note": "None was found in DD-RSH-CAM.", "r²SCAN": 1.76, "HSE06": 2.1}, {"member": "InAl3P4 (P-43m)", "r²SCAN": 1.63, "HSE06": 1.95, "DD-RSH-CAM": 2.31}, {"member": "InAl7N8 (Cm)", "r²SCAN": 1.63, "HSE06": 2.02, "DD-RSH-CAM": 2.72}], "agreement": {"margin": 0.05, "all methods": {"on_each_member's_sign": {"agree": 7, "disagree": 0}, "on_each_pair's_order": {"agree": 6, "disagree": 0, "too_close_to_tell": 3}}, "r²SCAN against HSE06": {"on_each_member's_sign": {"agree": 4, "disagree": 0}, "on_each_pair's_order": {"agree": 3, "disagree": 0, "too_close_to_tell": 3}, "mean_difference": -0.328, "mean_absolute_difference_as_percent_of_the_mean_size": 16.4, "mean_absolute_difference_in_changes_between_members_as_percent_of_their_mean_size": 74.5}, "r²SCAN+rVV10 against HSE06": {"on_each_member's_sign": {"agree": 3, "disagree": 0}, "on_each_pair's_order": {"agree": 3, "disagree": 0}, "mean_difference": -0.243, "mean_absolute_difference_as_percent_of_the_mean_size": 28.2, "mean_absolute_difference_in_changes_between_members_as_percent_of_their_mean_size": 7.6}, "DD-RSH-CAM against HSE06": {"on_each_member's_sign": {"agree": 3, "disagree": 0}, "on_each_pair's_order": {"agree": 2, "disagree": 0, "too_close_to_tell": 1}, "mean_difference": 0.44, "mean_absolute_difference_as_percent_of_the_mean_size": 22.3, "mean_absolute_difference_in_changes_between_members_as_percent_of_their_mean_size": 550.0}}}]}